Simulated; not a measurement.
{"formula": "Sr4CoRe2O12", "space_group": "R-3m", "property": "magnetic ordering temperature, exchange couplings and magnons", "method": {"name": "r²SCAN+U (U = 2.3 eV on Co) fit to collinear orders' energies, with a classical Monte Carlo", "program": "The DFT code and UppASD 6.0.2", "known_error": "On oxides and fluorides with a U it was mostly too low, and came within a quarter of the measured ordering temperature for 7 of 9 in our first test but only 1 of 11 in a second, where it gave 0.1 to 2 times the measured one, and it was far too high for a ferromagnetic iodide."}, "notes": ["These values belong to the calculated collinear order, which may well not be the real one, and another order would have others.", "The couplings are from the energies of collinear orders, with the relaxed crystal held. 6 runs were made, in cells of up to 38 atoms. The k-meshes have 16 points.", "The Curie–Weiss temperature is much rougher than an ordering temperature, and can have the wrong sign where couplings compete.", "A coupling's neighbours are the number of such pairs that an atom of its first site has, on average.", "With the same couplings, quantum spins S would have mean-field and Curie–Weiss temperatures (S + 1)/S times as large as these classical ones.", "With a U the couplings and magnons may still be too strong. Classical spins order too low, which can hide that in the temperature.", "The values leave out spin–orbit coupling.", "The remaining notes are on the crystal's structure and ground state.", "In our tests on oxides, the gap in r²SCAN with a U missed measured ones by 0.5 eV on average, and was about as often too wide as too narrow.", "r²SCAN+U can choose the wrong magnetic order, or give one to a crystal that really has none."], "caution": "Some of these results are doubtful; see the notes after them.", "values": {"neel_temperature_K": null, "mean_field_temperature_K": null, "curie_weiss_temperature_K": -3.1, "model_keeps_the_order": null, "magnon_bandwidth_meV": null, "mean_spins_with_what_they_induce_μB": {"Co": 3.0}, "chief_couplings": [{"pair": "Co–Co", "distance_Å": 5.54, "neighbours": 6, "spins": "67% opposed", "J_meV": -0.13}]}, "structure": {"cell": {"a": 5.54, "c": 26.85}, "sites": [["Sr", "6c", 0, 0, 0.1326], ["Sr", "6c", 0, 0, 0.2918], ["Co", "3a", 0, 0, 0], ["Re", "6c", 0, 0, 0.4209], ["O", "18h", 0.1584, 0.8416, 0.623], ["O", "18h", 0.1623, 0.8377, 0.4564]], "relaxed_in": "r²SCAN+U (U = 2.3 eV on Co)", "starting_structure": "a calculated one from the Open Quantum Materials Database"}, "ground_state": {"method": "r²SCAN+U", "program": "dft", "energy_above_hull_meV_per_atom": 0, "magnetic_order": "antiferromagnetic"}, "notes_on_the_results": {"notes": ["They are fitted to E = −Σ J e·e over pairs of unit vectors, so a positive J favours parallel spins. There are 2 couplings, out to 9.5 Å, which take in those of longer bonds. Of the couplings, 1 is too small to tell from none, and taken as none. The fit misses the energies by 0.03 meV per spin, where those energies span 0.57 meV per spin. So large a misfit could hide weak couplings that matter, so the results are rough.", "All of one atom's couplings add up to: Co +0.26 meV. In such a sum each counts as positive where it favours this order. In the model, parallel spins lie 0.53 meV per spin above this order, with the structure held.", "Cooled in UppASD, the model ends in a spiral or canted state, 0.07 meV per spin below this order. That gain is 33.3% of the cooled state's energy. In that state the Co–Co pairs at 5.54 Å that are parallel in this order have a mean cosine of −0.50, and the Co–Co pairs at 5.54 Å that are opposed in this order have a mean cosine of −0.50. The gain is under twice what the fit misses its own energies by, so it doesn't show which state is really lower.", "In a classical Monte Carlo (UppASD) the cooled state orders at 0.47 K, against 1.5 K in mean field. Since that state isn't the collinear order that was calculated, neither of its temperatures is given as a value. In one direction its order has next to no stiffness, since its layers or chains are hardly coupled or since couplings cancel, and a lone layer or chain of such spins never quite orders. So the Monte Carlo's figure is only an estimate: the temperature at which the order spreads across the finite sample that was simulated, or across one of its layers. Whether and where the real crystal orders would depend on its anisotropy and on quantum fluctuations, which are left out."]}, "run_times": {"this_property": ["r²SCAN+U single point, 4 runs (38 atoms, 16 k-points, spin-polarised): 13 to 19 s each on 16 vCPUs (AMD EPYC), summing to 66 s.", "r²SCAN+U single point, 2 runs (38 atoms, 16 k-points, spin-polarised): 17 to 21 s each on 4 vCPUs (AMD EPYC).", "UppASD, classical Heisenberg Monte Carlo temperature scan with the model's ground state (2 spins and 6 couplings per cell, supercells of some thousands of spins): 44 s on 16 vCPUs (Intel Xeon).", "Together these used 32 vCPU-minutes."]}}